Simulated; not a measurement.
{"formula": "MgFeV(P2O7)2", "space_group": "P1", "property": "electric field gradients and quadrupole couplings", "method": {"name": "r²SCAN+U (U = 2.5 eV on Fe and 1 eV on V)", "program": "dft", "known_error": "In our tests on 74 crystals, none a known magnet or with a U, 83 quadrupole couplings lay typically 10% from the measured ones, but small ones can be far off, and in four salts with nearly degenerate d orbitals Fe's Mössbauer splittings were mostly 1.6 to 3 times too large."}, "notes": ["The gradients are for atoms at rest. Vzz is the tensor's principal value of largest size. A coupling is the size of eQVzz/h, for the isotope's tabulated quadrupole moment Q (Stone, IAEA, INDC(NDS)-0833, 2021). A site's number counts its element's sites in the structure's order.", "The gradients are those of the magnetic state, whose order, uneven filling of the orbitals or slight distortion can give a site a gradient or an asymmetry that the structure's symmetry forbids. Where it makes a site's atoms differ, the largest is given. An NQR line leaves out the hyperfine field of that order, which would split it.", "The remaining notes are on the crystal's structure and ground state.", "In our tests on oxides, the gap in r²SCAN with a U missed measured ones by 0.5 eV on average, and was about as often too wide as too narrow.", "r²SCAN+U can choose the wrong magnetic order, or give one to a crystal that really has none."], "caution": "Some of these results are doubtful; see the notes after them.", "structure": {"cell": {"a": 4.916, "b": 6.769, "c": 8.079, "alpha": 93.91, "beta": 92.62, "gamma": 105.58}, "sites": [["Mg", "1a", -0.0154, 0.0006, 0.0021], ["Fe", "1a", 0.7456, 0.4897, 0.167], ["V", "1a", 0.8001, 0.0647, 0.6184], ["P", "1a", 0.1629, 0.2612, 0.3144], ["P", "1a", 0.2011, 0.8564, 0.4038], ["P", "1a", 0.411, 0.3142, 0.8084], ["P", "1a", 0.4507, 0.7447, 0.9122], ["O", "1a", 0.0217, 0.2739, 0.4727], ["O", "1a", 0.0386, 0.8854, 0.5531], ["O", "1a", 0.0689, 0.6561, 0.2994], ["O", "1a", 0.1046, 0.1817, 0.807], ["O", "1a", 0.1708, 0.0246, 0.2708], ["O", "1a", 0.1747, 0.7821, 0.9522], ["O", "1a", 0.3929, 0.5426, 0.7886], ["O", "1a", 0.4648, 0.3964, 0.3187], ["O", "1a", 0.5146, 0.8975, 0.4448], ["O", "1a", 0.5466, 0.3085, 0.9801], ["O", "1a", 0.5737, 0.259, 0.6681], ["O", "1a", 0.6369, 0.7233, 0.0668], ["O", "1a", 0.645, 0.9147, 0.825], ["O", "1a", 0.9812, 0.2751, 0.1564]], "relaxed_in": "r²SCAN+U (U = 2.5 eV on Fe and 1 eV on V)", "starting_structure": "a calculated one from the Alexandria database"}, "values": {"sites": {"Mg": {"Vzz_1e21_V_per_m2": -1.34, "asymmetry": 0.93, "isotope": "25Mg", "quadrupole_coupling_size_MHz": 6.44, "highest_NQR_line_MHz": 1.72}, "Fe": {"Vzz_1e21_V_per_m2": -6.45, "asymmetry": 0.12}, "V": {"Vzz_1e21_V_per_m2": -7.35, "asymmetry": 0.7, "Vzz_axis": "at 66° to its shortest bond (to O)", "isotope": "51V", "quadrupole_coupling_size_MHz": 9.24, "highest_NQR_line_MHz": 1.88}, "P1": {"Vzz_1e21_V_per_m2": 6.5, "asymmetry": 0.51}, "P2": {"Vzz_1e21_V_per_m2": 6.95, "asymmetry": 0.16}, "P3": {"Vzz_1e21_V_per_m2": 5.07, "asymmetry": 0.46}, "P4": {"Vzz_1e21_V_per_m2": 4.98, "asymmetry": 0.81}, "O1": {"Vzz_1e21_V_per_m2": 9.3, "asymmetry": 0.25, "isotope": "17O", "quadrupole_coupling_size_MHz": 5.75, "highest_NQR_line_MHz": 1.7}, "O2": {"Vzz_1e21_V_per_m2": 9.29, "asymmetry": 0.33, "isotope": "17O", "quadrupole_coupling_size_MHz": 5.75, "highest_NQR_line_MHz": 1.69}, "O3": {"Vzz_1e21_V_per_m2": 10.4, "asymmetry": 0.14, "isotope": "17O", "quadrupole_coupling_size_MHz": 6.42, "highest_NQR_line_MHz": 1.92}, "O4": {"Vzz_1e21_V_per_m2": 8.74, "asymmetry": 0.47, "isotope": "17O", "quadrupole_coupling_size_MHz": 5.41, "highest_NQR_line_MHz": 1.56}, "O5": {"Vzz_1e21_V_per_m2": 11.6, "asymmetry": 0.81, "isotope": "17O", "quadrupole_coupling_size_MHz": 7.15, "highest_NQR_line_MHz": 1.95}, "O6": {"Vzz_1e21_V_per_m2": 8.68, "asymmetry": 0.23, "isotope": "17O", "quadrupole_coupling_size_MHz": 5.38, "highest_NQR_line_MHz": 1.6}, "O7": {"Vzz_1e21_V_per_m2": 13.7, "asymmetry": 0.42, "isotope": "17O", "quadrupole_coupling_size_MHz": 8.46, "highest_NQR_line_MHz": 2.46}, "O8": {"Vzz_1e21_V_per_m2": 10.1, "asymmetry": 0.08, "isotope": "17O", "quadrupole_coupling_size_MHz": 6.27, "highest_NQR_line_MHz": 1.88}, "O9": {"Vzz_1e21_V_per_m2": 9.53, "asymmetry": 0.17, "isotope": "17O", "quadrupole_coupling_size_MHz": 5.9, "highest_NQR_line_MHz": 1.76}, "O10": {"Vzz_1e21_V_per_m2": 9.15, "asymmetry": 0.36, "isotope": "17O", "quadrupole_coupling_size_MHz": 5.66, "highest_NQR_line_MHz": 1.66}, "O11": {"Vzz_1e21_V_per_m2": 9.22, "asymmetry": 0.06, "isotope": "17O", "quadrupole_coupling_size_MHz": 5.71, "highest_NQR_line_MHz": 1.71}, "O12": {"Vzz_1e21_V_per_m2": 9.34, "asymmetry": 0.59, "isotope": "17O", "quadrupole_coupling_size_MHz": 5.78, "highest_NQR_line_MHz": 1.64}, "O13": {"Vzz_1e21_V_per_m2": 9.2, "asymmetry": 0.44, "isotope": "17O", "quadrupole_coupling_size_MHz": 5.69, "highest_NQR_line_MHz": 1.65}, "O14": {"Vzz_1e21_V_per_m2": 7.9, "asymmetry": 0.82, "isotope": "17O", "quadrupole_coupling_size_MHz": 4.89, "highest_NQR_line_MHz": 1.33}}}, "ground_state": {"method": "r²SCAN+U", "program": "dft", "energy_above_hull_meV_per_atom": 30, "magnetic_order": "ferrimagnetic", "kind_of_order_is_decided_in_this_method": false}, "notes_on_the_results": {"notes": ["By Löwdin's projections, V's d orbitals hold 3.13 electrons, and dxy + dx²−y² − (dxz + dyz)/2 − dz² is −0.57, with z along the axis of Vzz. These counts move charge from anions to cations, so they compare only between sites with like neighbours, and to about 0.03 electron. A positive imbalance makes Vzz more positive, but uneven p orbitals, which aren't counted, often outweigh it.", "Where the asymmetry is near 1, Vzz's sign and axis say little.", "The remaining notes are on the crystal's structure and ground state.", "The magnetic order is undecided, since the lowest states are too close to rank with confidence.", "The electrons with a U may settle in several states, and this is the lowest that a search found in this cell."]}, "run_times": {"this_property": ["r²SCAN+U single point with electric field gradients (21 atoms, 160 k-points, spin-polarised): 83 s on 16 vCPUs (AMD EPYC).", "r²SCAN+U single point (21 atoms, 160 k-points, spin-polarised): 98 s on 16 vCPUs (AMD EPYC).", "Together these used 48 vCPU-minutes."]}}